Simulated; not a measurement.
{"fragment": "CHCHCHCHCH", "formula": "C5H5", "face": "CoSi(100)", "about": "Part of a network of reactions for the thermal atomic layer deposition of CoSi on itself. The slab was cut from the crystal at rev-vdW-DF2's lattice (a = 4.419 Å), and is 7.5 Å thick, with its lowest 50% of atoms held and Co and Si outermost. In rev-vdW-DF2 it had the lowest surface energy, by only 1 to 3%, of 29 endings of 6 low-index faces that aren't polar, each in its smallest cell, at chemical potentials midway between those of the film's equilibria with its two neighbouring solids. In rev-vdW-DF2's tests of this slab with Cl, CO and an adatom, a finer k-mesh than the energies' moved an energy of adsorption by up to 0.008 eV (0.5%), a wider cell (where the site was the same) by 0.005 eV (0.3%), and more held layers by 0.01 eV (0.7%), where the percentages are of those energies' mean size. The clean slab has no moment in rev-vdW-DF2, but r²SCAN+rVV10 has a magnetic state that is 20 meV an atom lower, which isn't used.", "method": "Plane-wave PAW DFT. rev-vdW-DF2 made the structures and vibrations, from starts that learned potentials proposed, and r²SCAN+rVV10, optB88-vdW and RPBE are single points on those structures. optB88-vdW is close kin to rev-vdW-DF2, so their agreement shows little, and RPBE has no dispersion, so it binds large fragments too weakly. A star marks what is adsorbed. Each fragment is alone in its cell on a clean face, where a film that grows is crowded and rough. Energies are electronic, with no zero-point energy unless they say so. The slab is Co48Si48, with its lowest 48 atoms held, in a cell of 1.17 nm² by 22.5 Å, with a dipole correction. Its k-mesh is 2×2 shifted for structures and 3×3 for energies, which are extrapolated from a Gaussian smearing of 0.2 eV. Each energy had a search for lower electronic states. rev-vdW-DF2's also tested for a magnet, and the other methods have spin only where it found one. Free molecules and solids were relaxed in rev-vdW-DF2 too, in cells and meshes of their own, and each method has one cutoff for them and the slab. Atoms count as bonded within 1.22 times the sum of their covalent radii plus 0.1 Å, and hollows of different stacking aren't told apart. Wavenumbers are with the slab held still, so by the reduced mass the stretch of a bond to one of its atoms is too low, by up to about half where that atom is much the lighter.", "search": "The learned potential PET-MAD relaxed 112 starts, which were made by docking it at random sites. It then tried 96 changes to the lowest. Another learned potential relaxed 144 more starts. DFT relaxed 5 of the proposed structures.", "known_errors": ["Against 9 binding energies of H, O and small molecules on Ru, Rh and Ir, derived from measurements, the mean absolute error was 0.33 eV (29% of the mean size) in rev-vdW-DF2, 0.49 (43%) in r²SCAN+rVV10, 0.33 (29%) in optB88-vdW and 0.29 (25%) in RPBE. In rev-vdW-DF2, all of them were too strong. RPBE's error is mostly that of NH₃ and two alkanes, which it binds too weakly or not at all. In rev-vdW-DF2, 7 differences between them of over 0.2 eV (0.61 on average) were 25% off, and 100% had the right sign. So rev-vdW-DF2 missed our pass mark (0.2 eV and 25%, with differences under 50% off and 85% right in sign). Trends between faces are barely tested. No measured case had a halogen, a precursor or a large ligand, or was on Mo or a compound.", "A random 75 early fragments were searched again, about three times as hard and from another seed. In rev-vdW-DF2 that found a state over 0.1 eV lower (3% of a mean formation energy) in 6 of them, by at most 0.8 eV. The larger ones among them had had about 50 to 65 starts on PET-MAD, where later ones have 112."], "first_starts_that_became_something_else_on_PET-MAD": {"(Cp)*": 7, "cyclo[CH(CHCH)CHCH]*": 3, "CHCHCHCCH* + H*": 3}, "formation_energy_eV": {"reaction": "5 CH4(g) → CHCHCHCHCH* + 7.5 H2(g)", "rev-vdW-DF2": 5.03, "r²SCAN+rVV10": 5.57, "optB88-vdW": 5.03, "RPBE": 6.73, "range": "1.70 eV, 30% of their mean size (0.54 eV without RPBE)", "signs": "agree"}, "in_rev-vdW-DF2": {"bonded": "C to 1 Co and 1 Si (×2); C to 1 Co", "bonds_to_the_slab_Å": {"C1–Si(s)": [1.88], "C1–Co(s)": [2.16], "C7–Co(s)": [2.1], "C9–Si(s)": [1.9], "C9–Co(s)": [2.08]}, "own_bonds_Å": {"C1–C3": 1.4, "C3–C5": 1.41, "C5–C7": 1.42, "C7–C9": 1.42}, "bader_charge_e": -1.61, "bader_charges_e": {"C1": -0.81, "C3": -0.02, "C5": -0.09, "C7": -0.09, "C9": -0.8}, "work_function_eV": {"clean": 4.79, "with_it": 4.42}, "d_band_centre_of_the_bonded_atoms_when_clean_eV": -1.05, "largest_move_of_a_slab_atom_Å": 0.18, "wavenumbers_cm-1": "142 162 223 244 311 368 441 460 512 569 644 674 795 831 837 894 1001 1060 1184 1194 1238 1271 1298 1389 1496 2953 2971 3014 3017 3041", "poses_and_their_eV_above_it_on_the_structures_mesh": [["C to 1 Co and 1 Si (×2); C to 1 Co", 0.0], ["C to 1 Co and 1 Si (×2); C to 1 Co (×3)", 0.08], ["C to 1 Co and 1 Si (×2); C to 1 Co (×3)", 0.12], ["C to 1 Co and 1 Si (×2); C to 1 Co", 0.12], ["C to 1 Co and 1 Si (×2); C to 1 Co", 0.19]], "structure_Å": "C1 0.00 0.00 1.64; H2 0.61 0.77 2.12; C3 -1.21 -0.34 2.25; H4 -1.70 0.35 2.94; C5 -1.83 -1.56 1.90; H6 -1.13 -2.29 1.47; C7 -3.12 -2.08 2.15; H8 -3.80 -1.59 2.86; C9 -3.47 -3.31 1.53; H10 -4.39 -3.81 1.87; Si(s) 0.74 -0.85 0.13; Co(s) -0.40 1.34 -0.01; Co(s) -3.50 -1.80 0.10; Si(s) -2.47 -4.08 0.12"}, "run_times": ["a search for a fragment's poses with the learned potential PET-MAD (106 atoms): 1,251 s on 16 vCPUs (AMD EPYC).", "relaxations with a learned potential, and not DFT (106 atoms): 12 s on one shared H100.", "rev-vdW-DF2 relaxation of a slab, 6 runs (96 to 106 atoms): 26 to 207 s each on 16 vCPUs (AMD EPYC, Intel Xeon).", "rev-vdW-DF2 single point on a slab, with a search for lower electronic states, 4 runs (96 to 106 atoms): 20 to 709 s each on 16 vCPUs (AMD EPYC).", "r²SCAN+rVV10 single point on a slab, with a search for lower electronic states, 2 runs (96 to 106 atoms): 140 to 155 s each on 16 vCPUs (AMD EPYC).", "optB88-vdW single point on a slab, with a search for lower electronic states, 2 runs (96 to 106 atoms): 38 to 90 s each on 16 vCPUs (AMD EPYC).", "RPBE single point on a slab, with a search for lower electronic states, 2 runs (96 to 106 atoms): 33 to 59 s each on 16 vCPUs (AMD EPYC).", "rev-vdW-DF2 force constants of an adsorbate by finite differences in the DFT code, 2 runs (106 atoms): 554 to 659 s each on 16 vCPUs (AMD EPYC)."]}